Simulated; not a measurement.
{"formula": "SrMgCu2Zn2", "space_group": "P-3m1", "property": "Bader charges", "method": {"name": "r²SCAN, with Bader's analysis of the density", "program": "our DFT code", "known_error": "In our tests on over 100 crystals, our DFT code's and VASP's mean charges of an element differed by 0.01 e in the median, and by about 0.3 e at most, in perchlorates, where our DFT code's match a calculation with all the electrons."}, "notes": ["A Bader charge is not an oxidation state: in a salt it's usually smaller, and in an alloy it also counts how the atoms share the space.", "Our own script averages the atoms' charges, and gives any maximum of the density on a bond between two like atoms of a non-metal or metalloid to those atoms.", "Electrons between the atoms, as in an electride, count as an atom's unless the density has a maximum there."], "values": {"mean_charges_e": {"Sr": 1.38, "Mg": 1.56, "Cu": -0.87, "Zn": -0.59}, "mean_basin_volumes_Å3": {"Sr": 21.0, "Mg": 6.1, "Cu": 22.3, "Zn": 22.2}}, "structure": {"cell": {"a": 4.315, "c": 7.202}, "sites": [["Sr", "1a", 0, 0, 0], ["Mg", "1b", 0, 0, 0.5], ["Cu", "2d", "1/3", "2/3", 0.3258], ["Zn", "2d", "1/3", "2/3", 0.6828]], "relaxed_in": "r²SCAN", "starting_structure": "a calculated one from the Alexandria database"}, "ground_state": {"method": "r²SCAN", "program": "our DFT code", "energy_above_hull_meV_per_atom": 18, "magnetic_order": "none"}, "run_times": {"this_property": ["Our DFT code, r²SCAN single point with Bader charges (6 atoms, 972 k-points): 20 s on 4 vCPUs (Intel Xeon)."]}}